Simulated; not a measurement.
{"formula": "BiGaIr2S6", "space_group": "P2_1/m", "property": "point defect", "of": {"defect": "Bi on Ir's site", "site": ["Ir", "2e", 0.4572, 0.25, 0.3532]}, "method": {"name": "r²SCAN supercell at one k-point, searched from several starting structures in PBEsol, corrected for its size, and set against HSE06's band edges", "program": "VASP 6.6.1, with our DFT code for the band edges and the permittivity, and pydefect 0.10.1 for the correction"}, "notes": ["Charges from +2 to 0 were calculated, in a supercell of 60 atoms whose images lie 10.6 Å apart. There, at one mean-value k-point, away from Γ, VASP relaxed eleven defect structures with PBEsol, and then, with r²SCAN, the best at each charge that the defect held. A relaxation stops, often at its first step in the second functional, once it is predicted to gain under 4 meV more in the first or 8 meV in the second, and that gain is counted. One that runs out of steps may have up to 50 meV left. The size correction (after Kumagai and Oba) uses a static permittivity of 13 to 26 by axis. Of two sites it is on the one that is lowest at a charge of +2, by 0.06 eV in PBEsol. Its other charges were started only there, and on another site its levels may differ."], "caution": "Some of these results are doubtful; see the notes after them.", "values": {"host_band_gap_eV": 1.65, "stable_charges": [2, 1, 0], "further_charges_may_be_stable": true, "transition_levels": [{"charges": "+2/+1", "above_valence_band_eV": 0.37, "below_conduction_band_eV": 1.27}, {"charges": "+1/0", "above_valence_band_eV": 0.64, "below_conduction_band_eV": 1.01}], "formation_energy_with_fermi_level_at_valence_band_top_eV": {"+2": 0.43, "+1": 0.8, "0": 1.44}, "formation_energy_with_fermi_level_in_mid_gap_eV": 1.44, "growth_for_these_energies": {"favours_the_defect": "most", "chemical_potentials_from_elements_at_0_K_eV": {"Bi": -0.67, "Ir": -1.03}, "in_equilibrium_with": ["the phases into which the crystal would decompose, in its place", "solid BiIr₄S₈ (structure by analogy)", "solid Bi₂S₃ from the Materials Project", "solid IrS₂ from the Materials Project"]}, "opposite_growth": {"chemical_potentials_from_elements_at_0_K_eV": {"Bi": -0.2, "Ir": -0.17}, "in_equilibrium_with": ["the phases into which the crystal would decompose, in its place", "solid BiGa₂S₄ from the Materials Project", "solid BiIr₄S₈ (structure by analogy)", "solid Ga₂S₃ from the Materials Project", "solid Ga₃IrS₃ from our own calculations"], "adds_to_formation_energy_eV": 0.39}, "unpaired_electrons": {"+2": 0, "+1": 1, "0": 0}, "capture_of_a_carrier": {"charge_before": 1, "captures": "electron", "zero_phonon_line_eV": 1.01, "relaxation_energy_eV": 0.15, "mean_phonon_energy_meV": 32, "huang_rhys_factor": 4.6, "classical_barrier_to_nonradiative_capture_eV": 1.26, "emission_peak_if_radiative_eV": 0.86, "emission_width_at_300_K_eV": 0.22}}, "structure": {"cell": {"a": 10.56, "b": 3.683, "c": 11.565, "beta": 116.24}, "sites": [["Bi", "2e", 0.0995, 0.25, 0.372], ["Ga", "2e", 0.6623, 0.25, 0.9211], ["Ir", "2e", 0.2516, 0.25, 0.7526], ["Ir", "2e", 0.4572, 0.25, 0.3532], ["S", "2e", 0.0499, 0.25, 0.7963], ["S", "2e", 0.2537, 0.25, 0.1446], ["S", "2e", 0.4587, 0.25, 0.7228], ["S", "2e", 0.6322, 0.25, 0.5699], ["S", "2e", 0.6399, 0.25, 0.107], ["S", "2e", 0.8554, 0.25, 0.3917]], "relaxed_in": "r²SCAN", "starting_structure": "a calculated one from the Open Quantum Materials Database"}, "ground_state": {"method": "r²SCAN", "program": "our DFT code", "energy_above_hull_meV_per_atom": 28, "magnetic_order": "none"}, "notes_on_the_results": {"notes": ["Aligned by the mean electrostatic potential, HSE06's valence-band top lies 0.45 eV below r²SCAN's, and its conduction-band bottom 0.24 eV above r²SCAN's, whose gap is 0.96 eV with the supercell's settings. These values leave out spin–orbit coupling, which narrows the ground state's gap by 0.07 eV. Unless it is said below, a deep level stays put while those edges move, so its depth changes by that edge's shift.", "At a charge of +2, it has 6 S at 2.61 to 2.76 Å, where Ir had 6 S at 2.37 to 2.42 Å. At a charge of +1, with one unpaired electron, it has 6 S at 2.62 to 2.81 Å, where Ir had 6 S at 2.37 to 2.42 Å. At a charge of 0, it has 6 S at 2.64 to 2.84 Å, where Ir had 6 S at 2.37 to 2.42 Å.", "These energies put the crystal 28 meV per atom above its competing phases of other formulas, which is within the functional's error, so it is taken as level with them, which narrows the chemical potentials' range or fixes them.", "At a charge of +1 the defect can capture an electron from the conduction-band bottom, which frees 1.01 eV. The atoms then move, by 1.9 amu^½ Å in mass-weighted distance, and give 0.15 eV to phonons, so the emission peaks at 0.86 eV. Of that relaxation, 0.05 eV is the correction for the cell's size, mostly for the ions' polarisation beyond it. The motion and its forces are only those within the cell. By the forces that set off that motion, the phonons' mean energy is 32 meV, and so the Huang–Rhys factor is 4.6. That makes the band 0.16 eV wide at half its height in the cold, and 0.22 eV at 300 K. The two states' parabolas cross 1.3 eV up, which is the classical barrier to capture without light. Any error in HSE06's gap passes into these energies. Stiff modes rule the phonons' mean energy, so the Huang–Rhys factor is a lower bound. In our tests in GaN, this method's emission peaks were 0.15 to 0.9 eV too low.", "No run was made at a negative charge, since the search stops where PBEsol shows no level of the defect's own for more electrons, so such a state isn't ruled out.", "The level (+2/+1) lies inside r²SCAN's own valence band, and would leave the gap if it moved with that edge to HSE06's. Only the nearest neighbours are listed, so longer bonds may be left out.", "The remaining notes are on the crystal's structure and ground state.", "Spin–orbit coupling narrows the gap in r²SCAN little, if at all. In our tests on such compounds of Pb, Bi or Po, that gap was typically 20 to 30% narrower than HSE06's, which may itself be too wide."], "on_the_method": {"known_error": "This sort of defect wasn't checked systematically, but donors' levels deeper than 0.1 eV were 0.4 eV from measured ones on average, and anion vacancies' 0.6 eV; formation energies were 0.5 eV off for Schottky and Frenkel pairs, nearly all in halides, and a like calculation of neutral oxygen vacancies was 0.8 eV off."}}, "run_times": {"this_property": ["Our DFT code, r²SCAN single point (20 atoms, 24 k-points): 22 s on 4 vCPUs (AMD EPYC).", "Our DFT code, r²SCAN single point (20 atoms, 100 k-points): 16 s on 16 vCPUs (AMD EPYC).", "Our DFT code, HSE06 single point with band energies (20 atoms, 48 k-points, bands at 4 k-points): 3.1 min on 32 vCPUs (AMD EPYC).", "Our DFT code, r²SCAN single point with band energies (20 atoms, 70 k-points, bands at 4 k-points): 10 s on 16 vCPUs (AMD EPYC).", "Our DFT code, r²SCAN DFPT Γ-point phonons, permittivity and Born charges with their ground state (20 atoms, 70 k-points, further k-points of its own for the field's response): 3.5 min on 16 vCPUs (AMD EPYC).", "pydefect, finite-size charge corrections, 9 runs: 2 to 3 s each on 4 vCPUs (AMD EPYC), summing to 23 s.", "Its runs, timed or not, include those on the perfect crystal, and any on an element, but not those behind its hull of competing phases."]}}